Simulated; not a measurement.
{"material": "amorphous Sb₂₉Ge₁₇Te₅₄", "family": "selector and phase-change alloys", "design": {"base": "Te", "second": "Ge", "second_percent": 17, "third": "Sb", "third_percent": 29, "fourth": null, "fourth_percent": 0}, "nominal_atomic_percent": {"Ge": 17.0, "Sb": 29.0, "Te": 54.0}, "method": "A learned potential (a NEP) cooled 6 melts of about 100 atoms (starting temperature 1200 K) at 0.7 to 2.1 K/ps, under 0.3 GPa, and another, PET-MAD, annealed them. r²SCAN+rVV10 then relaxed each glass's atoms and volume at 0 K. The melts were cooled under a load, which was chosen to bring six trial glasses near their measured densities. So fast a quench leaves more disorder than a real glass has, and the composition may really crystallise or unmix. The cells were relaxed in r²SCAN+rVV10 at one k-point, without spin, first by VASP and then more tightly by our DFT code, which moved a cell's atoms by up to 1.08 Å. The density, the neighbours, the spectrum and HSE06's levels are our DFT code's, of the cells as it left them. The moduli, the formation energy and any dielectric constant are VASP's, of the cells as VASP had left them. A cell counts as relaxed if no force is over 0.15 eV/Å. A learned potential proposes how the ions follow a strain or a field, and directions in which it slides are pinned. That can leave one cell's modulus a fifth too high. The moduli are Voigt's averages, an upper bound. Neighbours are counted within 0.4 Å of the sum of their covalent radii but not across four-membered rings, and their means are over the atoms. The mean bond length averages each kind of bond's median. The formation energy is from the elements' crystals and molecules, whose runs had their own cutoff and k-meshes, with no correction. The electrons' responses are plain r²SCAN's. The spectrum is our DFT code's, of independent electrons on a 2×2×2 mesh, with the empty bands raised by HSE06's shift. Tauc's line is fitted where α is 100,000 to 400,000 per cm. The index is at 1550 nm, from that spectrum alone. The index leaves out the defects' absorption, below the Tauc gap or under 0.25 eV in r²SCAN. A nearly gapless cell's index can be a fifth from the others'. The gap between a cell's HSE06 levels is left out where its gap at Γ in r²SCAN+rVV10 is under 0.25 eV, as such a cell may have a lower state with spin. In plain r²SCAN the mean gap of the cells whose HSE06 gaps are given is 0.47 eV at Γ, but 0.22 eV on the spectrum's mesh, so a gap at Γ can overstate a cell's band gap.", "check_against_measurements": {"summary": "Against measurements on chalcogenide films and glasses, this method's mean error, and its root-mean-square error in a change, were: density 3% low and 4% (32 cases, and 1 with no value); Young's modulus 14% low and 20% (32 cases); index 7% high and 11% (18 cases); dielectric constant κ 4% high and 24% (8 cases, and 2 with no value); Tauc gap 22% low and 29% (27 cases). Over amorphous materials of all sorts, they were 1% high and 2% for 50 bond lengths, and 1% high and 13% for 53 coordination numbers. Between like materials the Tauc gap did no better than predicting no change. There were too few cases to judge dielectric constant κ. No formation energy or thermal conductivity was compared. The check didn't have our DFT code's relaxation, spectra and levels, so the errors with those are untested.", "properties": {"density": {"bar": "met", "least_change_taken_as_resolved": "10%"}, "Young's modulus": {"bar": "missed, with an error in a change of 20%, against a bar of 13% and 44% for predicting no change", "least_change_taken_as_resolved": "22%"}, "refractive index": {"bar": "missed, with an error in a change of 11%, against a bar of 3.5% and 22% for predicting no change", "least_change_taken_as_resolved": "13%"}, "mean bond length": {"bar": "missed, with an error in a change of 2.7% among films, against a bar of 2% and 22% for predicting no change", "least_change_taken_as_resolved": "4%"}, "mean coordination number": {"bar": "missed, with an error in a change of 13% (15% among films), against a bar of 10% and 69% for predicting no change", "least_change_taken_as_resolved": "17%"}}, "failed": {"Tauc gap, between like materials": "an error in a change of 29%, against a bar of 9% and 24% for predicting no change"}}, "density_g_per_cm3": {"mean": 5.785, "standard_error": 0.028, "cells": 6}, "youngs_modulus_gpa": null, "refractive_index": {"mean": 5.058, "standard_error": 0.093, "cells": 6}, "tauc_gap_ev": {"mean": 0.532, "standard_error": 0.039, "cells": 6}, "mean_coordination": {"mean": 2.813, "standard_error": 0.022, "cells": 6}, "mean_bond_length_angstrom": {"mean": 2.831, "standard_error": 0.008, "cells": 6}, "formation_energy_ev_per_atom": {"mean": 0.026, "standard_error": 0.002, "cells": 6}, "reuss_lower_bound_on_youngs_modulus_gpa": null, "neighbours": {"Ge": {"Ge": {"number": 0.235, "median_distance_angstrom": 2.573}, "Sb": {"number": 0.275, "median_distance_angstrom": 2.743}, "Te": {"number": 2.902, "median_distance_angstrom": 2.737}}, "Sb": {"Ge": {"number": 0.161, "median_distance_angstrom": 2.743}, "Sb": {"number": 0.552, "median_distance_angstrom": 2.922}, "Te": {"number": 2.609, "median_distance_angstrom": 2.895}}, "Te": {"Ge": {"number": 0.914, "median_distance_angstrom": 2.737}, "Sb": {"number": 1.401, "median_distance_angstrom": 2.895}, "Te": {"number": 0.037, "median_distance_angstrom": 2.867}}}, "spectrum": {"note": "Near and below the gap it includes the defect states that so fast a quench leaves. There one cell's transition can dominate, and so coarse a mesh can exaggerate it. Points that those lowest transitions dominate are left out.", "photon_energy_ev": [1.0, 1.5, 2.0, 2.5, 3.0, 3.5], "epsilon_2": [9.87, 17.064, 21.252, 22.285, 19.815, 16.434]}, "each_cells_hse06_gap_between_levels_at_gamma_ev": [0.53, null, 0.899, 0.478, 0.755, 0.706], "hse06_shift_of_the_spectrum_ev": 0.237, "each_cells_refractive_index": [5.411, 4.883, 4.922, 5.23, 4.844, 5.066], "notes_on_the_results": {"why_null": "Values of youngs_modulus_gpa and reuss_lower_bound_on_youngs_modulus_gpa that aren't known to be sound are left out.", "remarks": ["4 of the 6 melts showed Bragg peaks at first, and ended amorphous only when cooled again, faster.", "Cell 1 gave no response to a field. As VASP had left it, its gap in r²SCAN is under 0.25 eV, which is too narrow for a finite field.", "Cell 2 gave no response to a field. As VASP had left it, its gap in r²SCAN is under 0.25 eV, which is too narrow for a finite field.", "Cell 3 gave no response to a field. As VASP had left it, its ε∞ was very uneven or far too large, as a level in the gap can make it, and is left out.", "Cell 4 gave no response to a field. As VASP had left it, its gap in r²SCAN is under 0.25 eV, which is too narrow for a finite field.", "HSE06's highest filled and lowest empty levels at Γ may be a defect's.", "HSE06's shift is how much further apart it puts the six levels on each side of the gap, on average, than r²SCAN does.", "Tauc's line is fitted to the cells' mean r²SCAN spectrum of independent electrons, raised by HSE06's shift, where α is 100,000 to 400,000 cm⁻¹.", "The cells that have a spectrum have a mean density of 5.785 g/cm³.", "These cells' mean spectrum absorbs at the index's wavelength (α is about 60,000 cm⁻¹), so that figure is the real part."]}, "run_times": ["melt and quench on a learned NEP in LAMMPS, and an anneal on PET-MAD-S 1.6, 6 runs (98 to 102 atoms): 837 to 1,395 s each on 4 vCPUs (AMD EPYC).", "r²SCAN+rVV10 relaxation in our DFT code, 6 runs (98 to 102 atoms): 87 to 208 s each on 8 vCPUs (AMD EPYC, Intel Xeon).", "r²SCAN optical spectrum and HSE06 levels in our DFT code, 6 runs (98 to 102 atoms): 103 to 174 s each on 16 vCPUs (AMD EPYC)."]}